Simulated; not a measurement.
{"formula": "ZnCrO(PO4)", "space_group": "C2/c", "property": "infrared spectrum", "method": {"name": "r²SCAN+U (U = 1 eV on Cr), from the harmonic vibrations at Γ and the Born charges, with those charges from Berry phases, and with the electronic permittivity in HSE06", "program": "dft", "known_error": "In our tests of r²SCAN on 200 measured infrared and Raman lines of 41 crystals, half of the frequencies were within 1.6% and nine in ten within 7%, soft ones worst, but no intensity was compared with a measurement; none of those tests was on a magnet."}, "notes": ["In our tests HSE06's electronic permittivity was 5% below the measured one in MnO, and 7 to 25% below PBEsol+U's in four oxides.", "By symmetry, the optical modes are 9Ag + 12Bg, seen in Raman spectra alone; and 11Au + 13Bu, seen in infrared spectra alone.", "Only a few kinds of bond are examined in naming a mode's motion, so it may also stretch others.", "The magnetic order has less symmetry than the atoms, and the modes are averaged over its domains, so any splitting that it causes is left out.", "The lines are at their harmonic, transverse frequencies. Stability away from Γ wasn't calculated. Intensities are areas, averaged over directions and for a mole of the formula as it's written. A relative one has the largest as 100, and is null where symmetry forbids the line. Brackets give the direction of the field that is absorbed. Only the main shares of the kinetic energy are given.", "The remaining notes are on the crystal's structure and ground state.", "In our tests on oxides, the gap in r²SCAN with a U missed measured ones by 0.5 eV on average, and was about as often too wide as too narrow.", "r²SCAN+U can choose the wrong magnetic order, or give one to a crystal that really has none."], "caution": "Some of these results are doubtful; see the notes after them.", "structure": {"cell": {"a": 7.211, "b": 7.954, "c": 7.12, "beta": 118.22}, "sites": [["Zn", "4e", 0, 0.3135, 0.25], ["Cr", "4a", 0, 0, 0], ["P", "4e", 0, 0.6479, 0.25], ["O", "4e", 0, 0.0842, 0.25], ["O", "8f", 0.0272, 0.2445, 0.5864], ["O", "8f", 0.1836, 0.4806, 0.8592]], "relaxed_in": "r²SCAN+U (U = 1 eV on Cr)", "starting_structure": "a calculated one from the Materials Project"}, "values": {"infrared_active_lines": 24, "strongest_line_cm-1": 1041, "its_intensity_km_per_mol": 1252, "total_intensity_km_per_mol": 6637, "highest_polar_longitudinal_frequency_cm-1": 1153, "lines": [{"frequency_cm-1": 13, "symmetry": "Bg", "relative_intensity": null, "raman_active": true, "kinetic_energy": "Zn 73%, O 23%"}, {"frequency_cm-1": 24, "symmetry": "Bu (⊥ b)", "relative_intensity": 9, "raman_active": false, "kinetic_energy": "Zn 68%, O 19%"}, {"frequency_cm-1": 55, "symmetry": "Bg", "relative_intensity": null, "raman_active": true, "kinetic_energy": "Zn 78%, O 19%"}, {"frequency_cm-1": 82, "symmetry": "Bu (⊥ b)", "relative_intensity": 5, "raman_active": false, "kinetic_energy": "Zn 67%, O 17%"}, {"frequency_cm-1": 120, "symmetry": "Ag", "relative_intensity": null, "raman_active": true, "kinetic_energy": "O 88%", "motion": "turns PO₄ groups"}, {"frequency_cm-1": 128, "symmetry": "Bg", "relative_intensity": null, "raman_active": true, "kinetic_energy": "O 61%, Zn 27%"}, {"frequency_cm-1": 153, "symmetry": "Au (∥ b)", "relative_intensity": 0, "raman_active": false, "kinetic_energy": "O 84%", "motion": "turns PO₄ groups"}, {"frequency_cm-1": 164, "symmetry": "Bg", "relative_intensity": null, "raman_active": true, "kinetic_energy": "O 67%, Zn 19%"}, {"frequency_cm-1": 194, "symmetry": "Bu (⊥ b)", "relative_intensity": 1, "raman_active": false, "kinetic_energy": "O 70%, Cr 26%", "motion": "turns PO₄ groups"}, {"frequency_cm-1": 213, "symmetry": "Ag", "relative_intensity": null, "raman_active": true, "kinetic_energy": "Zn 54%, O 39%"}, {"frequency_cm-1": 227, "symmetry": "Bg", "relative_intensity": null, "raman_active": true, "kinetic_energy": "O 90%", "motion": "turns PO₄ groups"}, {"frequency_cm-1": 256, "symmetry": "Bu (⊥ b)", "relative_intensity": 2, "raman_active": false, "kinetic_energy": "O 75%, Cr 22%"}, {"frequency_cm-1": 272, "symmetry": "Au (∥ b)", "relative_intensity": 0, "raman_active": false, "kinetic_energy": "Cr 50%, Zn 26%, O 20%"}, {"frequency_cm-1": 281, "symmetry": "Bu (⊥ b)", "relative_intensity": 10, "raman_active": false, "kinetic_energy": "Cr 49%, O 42%"}, {"frequency_cm-1": 300, "symmetry": "Bg", "relative_intensity": null, "raman_active": true, "kinetic_energy": "O 91%"}, {"frequency_cm-1": 311, "symmetry": "Au (∥ b)", "relative_intensity": 2, "raman_active": false, "kinetic_energy": "Cr 66%, O 24%"}, {"frequency_cm-1": 320, "symmetry": "Bu (⊥ b)", "relative_intensity": 10, "raman_active": false, "kinetic_energy": "O 51%, Cr 43%"}, {"frequency_cm-1": 334, "symmetry": "Bu (⊥ b)", "relative_intensity": 15, "raman_active": false, "kinetic_energy": "O 57%, Cr 41%"}, {"frequency_cm-1": 336, "symmetry": "Ag", "relative_intensity": null, "raman_active": true, "kinetic_energy": "O 83%", "motion": "bends PO₄ groups"}, {"frequency_cm-1": 346, "symmetry": "Bg", "relative_intensity": null, "raman_active": true, "kinetic_energy": "O 75%, P 25%"}, {"frequency_cm-1": 349, "symmetry": "Au (∥ b)", "relative_intensity": 7, "raman_active": false, "kinetic_energy": "O 74%", "motion": "bends PO₄ groups"}, {"frequency_cm-1": 371, "symmetry": "Ag", "relative_intensity": null, "raman_active": true, "kinetic_energy": "O 69%, P 16%"}, {"frequency_cm-1": 385, "symmetry": "Au (∥ b)", "relative_intensity": 20, "raman_active": false, "kinetic_energy": "Cr 52%, O 39%", "motion": "stretches Cr–O"}, {"frequency_cm-1": 386, "symmetry": "Bu (⊥ b)", "relative_intensity": 17, "raman_active": false, "kinetic_energy": "O 62%, Cr 28%", "motion": "stretches Cr–O"}, {"frequency_cm-1": 443, "symmetry": "Au (∥ b)", "relative_intensity": 0, "raman_active": false, "kinetic_energy": "Cr 59%, O 32%"}, {"frequency_cm-1": 481, "symmetry": "Ag", "relative_intensity": null, "raman_active": true, "kinetic_energy": "O 98%", "motion": "bends PO₄ groups"}, {"frequency_cm-1": 522, "symmetry": "Bu (⊥ b)", "relative_intensity": 4, "raman_active": false, "kinetic_energy": "O 71%, P 26%", "motion": "bends PO₄ groups"}, {"frequency_cm-1": 534, "symmetry": "Au (∥ b)", "relative_intensity": 2, "raman_active": false, "kinetic_energy": "O 77%", "motion": "bends PO₄ groups"}, {"frequency_cm-1": 550, "symmetry": "Bg", "relative_intensity": null, "raman_active": true, "kinetic_energy": "O 79%, P 21%", "motion": "bends PO₄ groups"}, {"frequency_cm-1": 582, "symmetry": "Bg", "relative_intensity": null, "raman_active": true, "kinetic_energy": "O 73%, P 27%", "motion": "bends PO₄ groups"}, {"frequency_cm-1": 587, "symmetry": "Bu (⊥ b)", "relative_intensity": 5, "raman_active": false, "kinetic_energy": "O 65%, P 25%", "motion": "bends PO₄ groups"}, {"frequency_cm-1": 645, "symmetry": "Bu (⊥ b)", "relative_intensity": 99, "raman_active": false, "kinetic_energy": "O 81%, Cr 18%", "motion": "stretches Cr–O"}, {"frequency_cm-1": 647, "symmetry": "Ag", "relative_intensity": null, "raman_active": true, "kinetic_energy": "O 81%", "motion": "stretches Zn–O"}, {"frequency_cm-1": 655, "symmetry": "Au (∥ b)", "relative_intensity": 43, "raman_active": false, "kinetic_energy": "O 82%", "motion": "stretches Zn–O"}, {"frequency_cm-1": 666, "symmetry": "Au (∥ b)", "relative_intensity": 8, "raman_active": false, "kinetic_energy": "O 76%, P 20%", "motion": "bends PO₄ groups"}, {"frequency_cm-1": 672, "symmetry": "Ag", "relative_intensity": null, "raman_active": true, "kinetic_energy": "O 81%", "motion": "stretches Zn–O"}, {"frequency_cm-1": 721, "symmetry": "Bg", "relative_intensity": null, "raman_active": true, "kinetic_energy": "O 97%", "motion": "stretches Cr–O"}, {"frequency_cm-1": 945, "symmetry": "Bu (⊥ b)", "relative_intensity": 90, "raman_active": false, "kinetic_energy": "O 61%, P 39%", "motion": "stretches P–O antisymmetrically"}, {"frequency_cm-1": 971, "symmetry": "Bg", "relative_intensity": null, "raman_active": true, "kinetic_energy": "O 64%, P 36%", "motion": "stretches P–O antisymmetrically"}, {"frequency_cm-1": 985, "symmetry": "Au (∥ b)", "relative_intensity": 0, "raman_active": false, "kinetic_energy": "O 98%", "motion": "stretches P–O symmetrically"}, {"frequency_cm-1": 993, "symmetry": "Ag", "relative_intensity": null, "raman_active": true, "kinetic_energy": "O 100%", "motion": "stretches P–O symmetrically"}, {"frequency_cm-1": 1041, "symmetry": "Bu (⊥ b)", "relative_intensity": 80, "raman_active": false, "kinetic_energy": "O 60%, P 40%", "motion": "stretches P–O antisymmetrically"}, {"frequency_cm-1": 1041, "symmetry": "Ag", "relative_intensity": null, "raman_active": true, "kinetic_energy": "O 61%, P 39%", "motion": "stretches P–O antisymmetrically"}, {"frequency_cm-1": 1041, "symmetry": "Au (∥ b)", "relative_intensity": 100, "raman_active": false, "kinetic_energy": "O 59%, P 40%", "motion": "stretches P–O antisymmetrically"}, {"frequency_cm-1": 1087, "symmetry": "Bg", "relative_intensity": null, "raman_active": true, "kinetic_energy": "O 62%, P 38%", "motion": "stretches P–O antisymmetrically"}]}, "ground_state": {"method": "r²SCAN+U", "program": "dft", "energy_above_hull_meV_per_atom": 54, "magnetic_order": "antiferromagnetic"}, "notes_on_the_results": {"notes": ["The second strongest line, at 645 cm⁻¹, is 99% as strong as the strongest, so a small error could make them change places.", "The Born charges, as means over directions and each element's atoms, are 2.17 for Zn, 3.59 for Cr, 3.91 for P and −1.93 for O. A line's dipole needn't follow from the mean Born charges, since their principal values run from 1.76 to 2.60 for Zn, from 2.88 to 4.43 for Cr and from −3.63 to −0.97 for O.", "The polar mode at 24 cm⁻¹ is so soft that a small error in the forces would move it far.", "The lowest vibration at Γ, at 13 cm⁻¹, is too near zero to tell whether the crystal would distort.", "The remaining notes are on the crystal's structure and ground state.", "The crystal's relaxation began in space group Cc with 16 atoms in the primitive cell, and ended within 0.03 Å of the higher symmetry of space group C2/c."]}, "run_times": {"this_property": ["r²SCAN+U finite-difference Γ-point phonons with their ground state (32 atoms, 48 k-points, spin-polarised): 13 min on 16 vCPUs (AMD EPYC).", "r²SCAN+U single point with Berry-phase polarisation, 49 runs (32 atoms, 4×4×4 k-mesh, spin-polarised): 34 s to 1.8 min each on 16 vCPUs, summing to 53 min.", "HSE06 single point (32 atoms, 16 k-points, spin-polarised): 82 s on 16 vCPUs (Intel Xeon).", "HSE06 DFPT permittivity and Born charges with their ground state (32 atoms, 16 k-points, further k-points of its own for the field's response, spin-polarised): 8.5 min on 32 vCPUs (Intel Xeon).", "Together these used 22 vCPU-hours."]}}